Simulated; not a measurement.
{"formula": "Ca(PF6)2", "space_group": "P-4m2", "property": "electric field gradients and quadrupole couplings", "method": {"name": "r²SCAN+rVV10", "program": "dft", "known_error": "In our tests on 74 crystals, 83 quadrupole couplings of various elements lay typically 10% from the measured ones, and within 25% four times in five, though small ones can be far off."}, "notes": ["The gradients are for atoms at rest. Vzz is the tensor's principal value of largest size. A coupling is the size of eQVzz/h, for the isotope's tabulated quadrupole moment Q (Stone, IAEA, INDC(NDS)-0833, 2021). A site's number counts its element's sites in the structure's order.", "The remaining notes are on the crystal's structure and ground state.", "The gap of a halide in r²SCAN+rVV10 is typically 25 to 35% too narrow, by our tests."], "values": {"sites": {"Ca": {"Vzz_1e21_V_per_m2": -0.43, "asymmetry": 0.0, "Vzz_axis": "along c", "isotope": "43Ca", "quadrupole_coupling_size_MHz": 0.425, "highest_NQR_line_MHz": 0.091}, "P": {"Vzz_1e21_V_per_m2": 0.42, "asymmetry": 0.57}, "F1": {"Vzz_1e21_V_per_m2": 16.0, "asymmetry": 0.45}, "F2": {"Vzz_1e21_V_per_m2": 19.4, "asymmetry": 0.01}, "F3": {"Vzz_1e21_V_per_m2": 18.2, "asymmetry": 0.21}}}, "structure": {"cell": {"a": 5.118, "c": 7.269}, "sites": [["Ca", "1a", 0, 0, 0], ["P", "2g", 0, 0.5, 0.2537], ["F", "2g", 0, 0.5, 0.0209], ["F", "2g", 0, 0.5, 0.4673], ["F", "8l", 0.2203, 0.2743, 0.2398]], "relaxed_in": "r²SCAN+rVV10", "starting_structure": "a calculated one, made by putting other elements into a structure from the Materials Project or the Crystallography Open Database and relaxing it with the learned potential PET-OMat"}, "ground_state": {"method": "r²SCAN+rVV10", "program": "dft", "energy_above_hull_meV_per_atom": 21, "magnetic_order": "none"}, "run_times": {"this_property": ["r²SCAN+rVV10 single point with electric field gradients (15 atoms, 192 k-points): 19 s on 4 vCPUs (Intel Xeon)."]}}